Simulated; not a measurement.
{"formula": "Mg2SiO4", "space_group": "Fddd", "property": "electric field gradients and quadrupole couplings", "method": {"name": "r²SCAN", "program": "dft", "known_error": "In our tests on 74 crystals, 83 quadrupole couplings of various elements lay typically 10% from the measured ones, and within 25% four times in five, though small ones can be far off."}, "notes": ["The gradients are for atoms at rest. Vzz is the tensor's principal value of largest size. A coupling is the size of eQVzz/h, for the isotope's tabulated quadrupole moment Q (Stone, IAEA, INDC(NDS)-0833, 2021).", "The remaining notes are on the crystal's structure and ground state.", "The gap in r²SCAN is typically 20 to 30% too narrow, by our tests."], "caution": "Some of these results are doubtful; see the notes after them.", "values": {"sites": {"Mg": {"Vzz_1e21_V_per_m2": -3.07, "asymmetry": 0.06, "Vzz_axis": "at 18° to its shortest bond (to O)", "isotope": "25Mg", "quadrupole_coupling_size_MHz": 14.8, "highest_NQR_line_MHz": 4.43}, "Si": {"Vzz_1e21_V_per_m2": 2.0, "asymmetry": 0.99}, "O": {"Vzz_1e21_V_per_m2": 3.77, "asymmetry": 0.96, "isotope": "17O", "quadrupole_coupling_size_MHz": 2.33, "highest_NQR_line_MHz": 0.621}}}, "measured": ["Measured on Mg2SiO4 (Pnma): quadrupole coupling 4.996 MHz (for Mg, for ²⁵Mg, the larger of two sites' couplings, by nuclear magnetic resonance, on a single crystal)."], "structure": {"origin_choice": 2, "cell": {"a": 5.826, "b": 9.288, "c": 10.772}, "sites": [["Mg", "16f", 0.125, 0.4319, 0.125], ["Si", "8a", 0.125, 0.125, 0.125], ["O", "32h", 0.0335, 0.2622, 0.4532]], "relaxed_in": "r²SCAN", "starting_structure": "a calculated one from the Alexandria database"}, "ground_state": {"method": "r²SCAN", "program": "dft", "energy_above_hull_meV_per_atom": 96, "magnetic_order": "none"}, "notes_on_the_results": {"notes": ["Among the atoms of Mg, Vzz lies along 2 different directions.", "Where the asymmetry is near 1, Vzz's sign and axis say little.", "The remaining notes are on the crystal's structure and ground state.", "The crystal lies 96 meV per atom above another structure of this formula, a measured one (COD 9014297) in space group Pnma."]}, "run_times": {"this_property": ["r²SCAN single point with electric field gradients (14 atoms, 256 k-points): 9 s on 4 vCPUs (AMD EPYC)."]}}